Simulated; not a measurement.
{"formula": "Mg2Cd2TeSe3", "space_group": "C2", "property": "surface energy and band edges", "of": {"face": "(3 0 -1)", "termination": "Mg2Cd2TeSe3, with Mg2Cd2TeSe3 at 2.16 Å beneath it as cut"}, "method": {"name": "r²SCAN+rVV10 on a slab, with HSE06 for the band edges that are marked so", "program": "dft", "known_error": "In our tests on ten faces, ionisation energies were on average 0.4 eV off in HSE06 and 0.8 in r²SCAN, and up to 1.1 and 1.7 too low (MgO), and seven faces' affinities 0.3 and 0.4 eV off on average, and up to 0.9 and 1.2; the surface energy is untested."}, "notes": ["The cut breaks 3.8 Mg–Se (2.56 to 2.57 Å), 1.9 Cd–Se (2.67 Å) and 1.9 Cd–Te (2.79 Å) bonds per nm², for the two new faces together.", "The slab is bare and stoichiometric. A learned potential (PET-OMat) chose its cut and starting positions, from which r²SCAN+rVV10 relaxed it, with its middle held. A reconstruction may have been missed.", "The remaining notes are on the crystal's structure and ground state.", "The gap in r²SCAN+rVV10 is typically 20 to 30% too narrow, by our tests.", "With spin–orbit coupling a gap in r²SCAN+rVV10 is usually too narrow, so it needn't be nearer the real one than the gap without."], "values": {"surface_energy_J_per_m2": 0.52, "ionisation_energy_eV": 6.13, "electron_affinity_eV": 4.16, "ionisation_energy_hse06_eV": 6.4, "electron_affinity_hse06_eV": 4.01, "gap_at_face_eV": 1.97, "tensile_surface_stress_averaged_over_directions_N_per_m": 0.2, "outer_atoms_move_out_from_slab_middle_A": {"Cd": -0.53, "Se": 0.12, "Mg": -0.47, "Te": 0.34}}, "structure": {"cell": {"a": 13.672, "b": 6.128, "c": 6.129, "beta": 116.44}, "sites": [["Mg", "4c", 0.132, 0, 0.3975], ["Cd", "4c", 0.128, 0.4753, 0.8691], ["Te", "2a", 0, 0.7496, 0], ["Se", "2b", 0, 0.2245, 0.5], ["Se", "4c", 0.25, 0.2359, 0.2595]], "relaxed_in": "r²SCAN+rVV10", "starting_structure": "a calculated one from the Open Quantum Materials Database", "slab": {"atoms": 64, "thickness_A": 17.3, "surface_cell": {"a": 6.13, "b": 17.36, "gamma": 90.0}}}, "ground_state": {"method": "r²SCAN+rVV10", "program": "dft", "energy_above_hull_meV_per_atom": 49, "magnetic_order": "none"}, "notes_on_the_results": {"notes": ["The values leave out spin–orbit coupling, which takes the crystal's gap from 1.97 to 1.82 eV, and can move both band edges."]}, "run_times": {"this_property": ["The learned potential PET-OMat, first guess at the structure, which DFT may not use (8 atoms): 14 s on 4 vCPUs (Intel Xeon).", "The learned potential PET-OMat, screening and relaxations of candidate slabs, 4 runs (at most 128 atoms): from 41 s (1 face) to 3.5 min (15 faces) on 16 vCPUs, summing to 7.2 min.", "r²SCAN+rVV10 relaxation in a fixed cell, 10 runs (cell with vacuum): from 27 s (40 atoms, 3 k-points, 4 steps) to 2.8 min (64 atoms, 6 k-points, 7 steps) on 16 vCPUs, summing to 11 min.", "r²SCAN+rVV10 single point, 23 runs: from 13 s (16 atoms, 30 k-points) to 4.2 min (64 atoms, 40 k-points, cell with vacuum) on 16 vCPUs, summing to 29 min.", "r²SCAN+rVV10 single point, 5 runs: from 11 s (8 atoms, 54 k-points) to 56 s (40 atoms, 2 k-points, cell with vacuum) on 4 vCPUs, summing to 2.6 min.", "r²SCAN+rVV10 single point with band energies, 5 runs (64 atoms, cell with vacuum): from 2.1 min (8 k-points, bands at 14 k-points) to 7.4 min (6 k-points, bands at 17 k-points) on 16 vCPUs, summing to 22 min.", "r²SCAN+rVV10 single point with band energies, 2 runs (8 atoms, bands at 1 k-point): 15 s (32 k-points) and 19 s (48 k-points) on 4 vCPUs (Intel Xeon).", "HSE06 single point (8 atoms, 48 k-points): 17 s on 16 vCPUs (Intel Xeon).", "HSE06 single point, 5 runs (cell with vacuum): from 87 s (40 atoms, 2 k-points) to 16 min (48 atoms, 6 k-points) on 16 vCPUs, summing to 27 min.", "Together these used 26 vCPU-hours.", "These runs were for 7 cuts of its faces together."]}}